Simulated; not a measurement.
{"formula": "Ag2ZrI8", "space_group": "C2/m", "property": "relaxed structure and formation energy", "method": {"name": "r²SCAN+rVV10", "program": "our DFT code", "known_error": "On layered crystals in our tests, it missed measured formation enthalpies by 0.08 eV per atom and volumes by 1.9% on average. Its competing phases and elements may have used any of our builds. Put on one zero, their energies agreed within 0.13 meV per atom in nine of ten, but about one magnetic run in fifty ended in another state."}, "notes": ["A learned potential took the relaxation's first steps, and DFT finished it. No distortion of lower symmetry was looked for, except any that an order of spins or orbitals brings, so the crystal may be unstable against one.", "The values with spin–orbit coupling rest on a further run, with no atom moved. All the others leave it out. In our tests on six compounds, our DFT code and VASP differed by 0.01 eV per atom on average in the coupling's effect on the formation energy.", "The hull is built from a list of measured and predicted phases of these elements, in the same method. Most of those were relaxed by a learned potential and then loosely by DFT, which in a few left the potential's cell as it was.", "In our tests the cohesive energies of 22 transition metals missed by 0.4 eV per atom on average, and a compound carries its elements' errors in proportion.", "A label such as I1 counts that element's sites, in the structure's order.", "Our list of phases has no other structure of this formula, so none was compared.", "The gap of a halide in r²SCAN+rVV10 is typically 25 to 35% too narrow, by our tests."], "caution": "Some of these results are doubtful; see the notes after them.", "values": {"formation_energy_eV_per_atom": -0.52, "energy_above_hull_meV_per_atom": 60, "cohesive_energy_eV_per_atom": 2.7, "band_gap_eV": 1.21, "gap_is_direct": false, "least_direct_gap_eV": 1.25, "density_g_per_cm3": 4.95, "volume_Å3_per_atom": 40.31, "magnetic_order": "none", "formation_energy_with_spin_orbit_eV_per_atom": -0.509, "band_gap_with_spin_orbit_eV": 1.12, "least_direct_gap_with_spin_orbit_eV": 1.17, "dimensions_of_bonding": 2, "is_polar": false, "nearest_neighbours_Å": {"Ag–I": 2.75, "I–I": 2.75, "Zr–I": 2.88}, "neighbours": {"Ag": "4 I (1 at 2.75, 2 at 2.78 and 1 at 3.07 Å) and 1 Ag at 3.07 Å [AgI₄, with angles of 76, 97, 101 and 129°]", "Zr": "6 I (4 at 2.88 and 2 at 2.91 Å) [ZrI₆ octahedron, angles 84 to 96°]", "I1": "1 Ag at 2.75 Å and 1 Zr at 2.91 Å (Ag–I–Zr 91°)", "I2": "1 I at 2.75 Å and 1 Ag at 3.07 Å (I–I–Ag 144°)", "I3": "1 Ag at 2.78 Å and 1 Zr at 2.88 Å (Ag–I–Zr 81°)"}, "shortest_distances_of_other_pairs_Å": {"Ag–Zr": 3.68}, "lowest_mixture_of_other_formulas": [{"formula": "ZrI4", "space_group": "P2/c", "share_of_atoms": 0.455, "formation_energy_eV_per_atom": -1.061, "structure_is_from": "the Materials Project"}, {"formula": "AgI", "space_group": "P6_3mc", "share_of_atoms": 0.364, "formation_energy_eV_per_atom": -0.269, "structure_is_from": "the Materials Project"}, {"formula": "I2", "share_of_atoms": 0.182}], "energy_above_that_mixture_meV_per_atom": 60}, "structure": {"cell": {"a": 11.575, "b": 11.372, "c": 7.094, "beta": 108.26}, "sites": [["Ag", "4i", 0.1386, 0, 0.5987], ["Zr", "2a", 0, 0, 0], ["I", "4i", 0.24, 0, 0.2966], ["I", "4i", 0.413, 0, 0.8163], ["I", "8j", 0.0819, 0.1884, 0.8024]], "relaxed_in": "r²SCAN+rVV10", "before_relaxation": {"source": "a calculated one from the Alexandria database", "space_group": "C2/m", "cell": {"a": 12.516, "b": 12.442, "c": 7.196, "beta": 109.6}, "sites": [["Ag", "4i", 0.1734, 0, 0.6645], ["Zr", "2a", 0, 0, 0], ["I", "4i", 0.2227, 0, 0.3132], ["I", "4i", 0.4217, 0, 0.8098], ["I", "8j", 0.0797, 0.1719, 0.81]]}}, "notes_on_the_results": {"notes": ["The crystal's relaxation moved far from the starting structure.", "Through its 4 I, Ag shares an edge with 1 Zr, and a corner with 1 Zr. Through its 6 I, Zr shares edges with 2 Ag, and corners with 2 Ag.", "The strongest bonds, judged by their lengths, form layers, and the shortest contact between those is I–I at 4.06 Å.", "The formation energy is relative to fcc Ag, ω-Zr (lower in r²SCAN+rVV10 than its usual form) and solid I₂.", "No lower state came from starting with parallel or opposed spins.", "The band gap is indirect, from a point near k = (0.08, 0, 0.25) to the zone-boundary point k = (0.5, 0.5, −0.5). The least direct gap lies at a point near k = (0.09, 0, 0.22). Here k is in the reciprocal axes of the conventional cell."]}, "run_times": {"relaxation_and_ground_state": ["The learned potential PET-MAD, first guess at the structure, which DFT may not use (11 atoms): 9 s on 4 vCPUs (AMD EPYC).", "Our DFT code, r²SCAN+rVV10 single point, 4 runs (11 atoms): from 11 s (12 k-points, light settings) to 50 s (24 k-points, spin-polarised) on 4 vCPUs (Intel Xeon), summing to 97 s.", "Our DFT code, r²SCAN+rVV10 relaxation, 2 runs (11 atoms): 11 s (24 k-points, 9 steps) and 19 s (96 k-points, 2 steps) on 16 vCPUs.", "Our DFT code, r²SCAN+rVV10 single point with band energies, 3 runs (11 atoms, 24 k-points): from 13 s (bands at 30 k-points) to 23 s (bands at 44 k-points) on 16 vCPUs (Intel Xeon), summing to 54 s.", "Our DFT code, r²SCAN+rVV10+SOC single point with band energies (11 atoms, 12 k-points, bands at 11 k-points): 46 s on 16 vCPUs (Intel Xeon).", "Together these used 42 vCPU-minutes."]}}